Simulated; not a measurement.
{"formula": "La2Mg5Ag3", "space_group": "Cmc2_1", "property": "Bader charges", "method": {"name": "r²SCAN, with Bader's analysis of the density", "program": "our DFT code", "known_error": "In our tests on over 100 crystals, our DFT code's and VASP's mean charges of an element differed by 0.01 e in the median, and by about 0.3 e at most, in perchlorates, where our DFT code's match a calculation with all the electrons."}, "notes": ["Sites are numbered by element in the order of the structure's list, and are given only where an element's atoms differ by 0.05 e or more.", "A Bader charge is not an oxidation state: in a salt it's usually smaller, and in an alloy it also counts how the atoms share the space.", "Our own script averages the atoms' charges, and gives any maximum of the density on a bond between two like atoms of a non-metal or metalloid to those atoms.", "Electrons between the atoms, as in an electride, count as an atom's unless the density has a maximum there."], "structure": {"cell": {"a": 4.823, "b": 27.051, "c": 7.38}, "sites": [["La", "4a", 0, 0.0207, 0], ["La", "4a", 0, 0.3245, 0.0705], ["Mg", "4a", 0, 0.1011, 0.3647], ["Mg", "4a", 0, 0.205, 0.8892], ["Mg", "4a", 0, 0.2124, 0.282], ["Mg", "4a", 0, 0.3705, 0.5429], ["Mg", "4a", 0, 0.4447, 0.1814], ["Ag", "4a", 0, 0.11, 0.7452], ["Ag", "4a", 0, 0.2688, 0.5905], ["Ag", "4a", 0, 0.4519, 0.7933]], "relaxed_in": "r²SCAN", "starting_structure": "a calculated one from the Alexandria database"}, "values": {"mean_charges_e": {"La": 1.18, "Mg": 1.15, "Ag": -2.65}, "charges_of_unlike_sites_e": {"Mg1": 0.96, "Mg2": 1.35, "Mg3": 1.04, "Mg4": 1.2, "Mg5": 1.2, "Ag1": -2.46, "Ag2": -2.98, "Ag3": -2.52}, "mean_basin_volumes_Å3": {"La": 26.8, "Mg": 11.1, "Ag": 43.3}, "electrons_outside_the_atoms_per_formula_unit": 0.13}, "ground_state": {"method": "r²SCAN", "program": "our DFT code", "energy_above_hull_meV_per_atom": 38, "magnetic_order": "none"}, "notes_on_the_results": {"notes": ["The density has maxima away from the nuclei, whose 0.13 electrons per formula unit belong to no atom."]}, "run_times": {"this_property": ["Our DFT code, r²SCAN single point with Bader charges (20 atoms, 200 k-points): 53 s on 16 vCPUs (Intel Xeon)."]}}